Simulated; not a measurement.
{"formula": "Y2V3O9", "space_group": "P2_1", "property": "electric field gradients and quadrupole couplings", "method": {"name": "r²SCAN+U (U = 1 eV on V)", "program": "dft", "known_error": "In our tests on 74 crystals, none a known magnet or with a U, 83 quadrupole couplings lay typically 10% from the measured ones, but small ones can be far off, and in four salts with nearly degenerate d orbitals Fe's Mössbauer splittings were mostly 1.6 to 3 times too large."}, "notes": ["The gradients are for atoms at rest. Vzz is the tensor's principal value of largest size. A coupling is the size of eQVzz/h, for the isotope's tabulated quadrupole moment Q (Stone, IAEA, INDC(NDS)-0833, 2021). A site's number counts its element's sites in the structure's order.", "The gradients are those of the magnetic state, whose order, uneven filling of the orbitals or slight distortion can give a site a gradient or an asymmetry that the structure's symmetry forbids. Where it makes a site's atoms differ, the largest is given. An NQR line leaves out the hyperfine field of that order, which would split it.", "The remaining notes are on the crystal's structure and ground state.", "r²SCAN+U can choose the wrong magnetic order, or give one to a crystal that really has none.", "A U can give moments to a compound with one d electron that really has none, as it does the metal SrVO₃, and VO₂, whose ions really pair.", "With a U, an order of the d orbitals can distort a crystal far more than it really does."], "caution": "Some of these results are doubtful; see the notes after them.", "structure": {"cell": {"a": 5.218, "b": 16.157, "c": 7.564, "beta": 90.01}, "sites": [["Y", "2a", 0.2268, 0, 0.0034], ["Y", "2a", 0.2452, 0.3288, 0.9977], ["Y", "2a", 0.258, 0.0311, 0.5042], ["Y", "2a", 0.2692, 0.7056, 0.5002], ["V", "2a", 0.2345, 0.1797, 0.2459], ["V", "2a", 0.2446, 0.8478, 0.2546], ["V", "2a", 0.2518, 0.5131, 0.7271], ["V", "2a", 0.2557, 0.1819, 0.7582], ["V", "2a", 0.2568, 0.8522, 0.7415], ["V", "2a", 0.2599, 0.518, 0.2268], ["O", "2a", 0.009, 0.7546, 0.7789], ["O", "2a", 0.0313, 0.7609, 0.2143], ["O", "2a", 0.0446, 0.4187, 0.1862], ["O", "2a", 0.0534, 0.0792, 0.2245], ["O", "2a", 0.0555, 0.4225, 0.8186], ["O", "2a", 0.0606, 0.0756, 0.7742], ["O", "2a", 0.1476, 0.1716, 0.506], ["O", "2a", 0.1812, 0.505, 0.5046], ["O", "2a", 0.187, 0.8495, 0.5012], ["O", "2a", 0.3054, 0.181, 0.9906], ["O", "2a", 0.3346, 0.5286, 0.0053], ["O", "2a", 0.3442, 0.8625, 0.003], ["O", "2a", 0.4274, 0.9541, 0.2759], ["O", "2a", 0.4358, 0.9531, 0.7222], ["O", "2a", 0.457, 0.6124, 0.3192], ["O", "2a", 0.4693, 0.2766, 0.7133], ["O", "2a", 0.4698, 0.6141, 0.6872], ["O", "2a", 0.4905, 0.2777, 0.2725]], "relaxed_in": "r²SCAN+U (U = 1 eV on V)", "starting_structure": "a calculated one from the Materials Project"}, "values": {"sites": {"Y1": {"Vzz_1e21_V_per_m2": 5.46, "asymmetry": 0.75}, "Y2": {"Vzz_1e21_V_per_m2": -4.36, "asymmetry": 0.05}, "Y3": {"Vzz_1e21_V_per_m2": 6.37, "asymmetry": 0.68}, "Y4": {"Vzz_1e21_V_per_m2": -5.22, "asymmetry": 0.3}, "V1": {"Vzz_1e21_V_per_m2": 1.3, "asymmetry": 0.71, "Vzz_axis": "at 16° to its shortest bond (to O)", "isotope": "51V", "quadrupole_coupling_size_MHz": 1.63, "highest_NQR_line_MHz": 0.33}, "V2": {"Vzz_1e21_V_per_m2": 5.74, "asymmetry": 0.5, "Vzz_axis": "at 12° to its shortest bond (to O)", "isotope": "51V", "quadrupole_coupling_size_MHz": 7.22, "highest_NQR_line_MHz": 1.51}, "V3": {"Vzz_1e21_V_per_m2": 9.5, "asymmetry": 0.19, "Vzz_axis": "towards a neighbouring O", "isotope": "51V", "quadrupole_coupling_size_MHz": 11.9, "highest_NQR_line_MHz": 2.55}, "V4": {"Vzz_1e21_V_per_m2": 5.14, "asymmetry": 0.5, "Vzz_axis": "towards a neighbouring O", "isotope": "51V", "quadrupole_coupling_size_MHz": 6.46, "highest_NQR_line_MHz": 1.35}, "V5": {"Vzz_1e21_V_per_m2": 4.27, "asymmetry": 0.84, "Vzz_axis": "towards a neighbouring O", "isotope": "51V", "quadrupole_coupling_size_MHz": 5.36, "highest_NQR_line_MHz": 1.06}, "V6": {"Vzz_1e21_V_per_m2": 9.59, "asymmetry": 0.39, "Vzz_axis": "towards a neighbouring O", "isotope": "51V", "quadrupole_coupling_size_MHz": 12.1, "highest_NQR_line_MHz": 2.55}, "O1": {"Vzz_1e21_V_per_m2": -2.94, "asymmetry": 0.15, "isotope": "17O", "quadrupole_coupling_size_MHz": 1.82, "highest_NQR_line_MHz": 0.543}, "O2": {"Vzz_1e21_V_per_m2": -4.18, "asymmetry": 0.54, "isotope": "17O", "quadrupole_coupling_size_MHz": 2.59, "highest_NQR_line_MHz": 0.739}, "O3": {"Vzz_1e21_V_per_m2": 4.59, "asymmetry": 0.19, "isotope": "17O", "quadrupole_coupling_size_MHz": 2.84, "highest_NQR_line_MHz": 0.847}, "O4": {"Vzz_1e21_V_per_m2": 4.71, "asymmetry": 0.23, "isotope": "17O", "quadrupole_coupling_size_MHz": 2.91, "highest_NQR_line_MHz": 0.865}, "O5": {"Vzz_1e21_V_per_m2": 4.76, "asymmetry": 0.38, "isotope": "17O", "quadrupole_coupling_size_MHz": 2.94, "highest_NQR_line_MHz": 0.86}, "O6": {"Vzz_1e21_V_per_m2": 4.57, "asymmetry": 0.71, "isotope": "17O", "quadrupole_coupling_size_MHz": 2.83, "highest_NQR_line_MHz": 0.786}, "O7": {"Vzz_1e21_V_per_m2": 4.38, "asymmetry": 0.39, "isotope": "17O", "quadrupole_coupling_size_MHz": 2.71, "highest_NQR_line_MHz": 0.791}, "O8": {"Vzz_1e21_V_per_m2": 1.65, "asymmetry": 0.89, "isotope": "17O", "quadrupole_coupling_size_MHz": 1.02, "highest_NQR_line_MHz": 0.275}, "O9": {"Vzz_1e21_V_per_m2": -3.42, "asymmetry": 0.81, "isotope": "17O", "quadrupole_coupling_size_MHz": 2.12, "highest_NQR_line_MHz": 0.578}, "O10": {"Vzz_1e21_V_per_m2": -3.04, "asymmetry": 0.46, "isotope": "17O", "quadrupole_coupling_size_MHz": 1.88, "highest_NQR_line_MHz": 0.543}, "O11": {"Vzz_1e21_V_per_m2": 1.66, "asymmetry": 0.79, "isotope": "17O", "quadrupole_coupling_size_MHz": 1.03, "highest_NQR_line_MHz": 0.281}, "O12": {"Vzz_1e21_V_per_m2": 4.35, "asymmetry": 0.29, "isotope": "17O", "quadrupole_coupling_size_MHz": 2.69, "highest_NQR_line_MHz": 0.795}, "O13": {"Vzz_1e21_V_per_m2": 4.3, "asymmetry": 0.51, "isotope": "17O", "quadrupole_coupling_size_MHz": 2.66, "highest_NQR_line_MHz": 0.763}, "O14": {"Vzz_1e21_V_per_m2": 4.6, "asymmetry": 0.27, "isotope": "17O", "quadrupole_coupling_size_MHz": 2.85, "highest_NQR_line_MHz": 0.842}, "O15": {"Vzz_1e21_V_per_m2": 4.97, "asymmetry": 0.43, "isotope": "17O", "quadrupole_coupling_size_MHz": 3.08, "highest_NQR_line_MHz": 0.893}, "O16": {"Vzz_1e21_V_per_m2": 4.22, "asymmetry": 0.98, "isotope": "17O", "quadrupole_coupling_size_MHz": 2.61, "highest_NQR_line_MHz": 0.693}, "O17": {"Vzz_1e21_V_per_m2": 3.96, "asymmetry": 0.35, "isotope": "17O", "quadrupole_coupling_size_MHz": 2.45, "highest_NQR_line_MHz": 0.719}, "O18": {"Vzz_1e21_V_per_m2": -3.49, "asymmetry": 0.65, "isotope": "17O", "quadrupole_coupling_size_MHz": 2.16, "highest_NQR_line_MHz": 0.606}}}, "ground_state": {"method": "r²SCAN+U", "program": "dft", "energy_above_hull_meV_per_atom": 108, "magnetic_order": "ferromagnetic"}, "notes_on_the_results": {"notes": ["By Löwdin's projections, V2's d orbitals hold 3.19 electrons, and dxy + dx²−y² − (dxz + dyz)/2 − dz² is +0.48, with z along the axis of Vzz; V3's d orbitals hold 3.19 electrons, and dxy + dx²−y² − (dxz + dyz)/2 − dz² is +0.55, with z along the axis of Vzz; V6's d orbitals hold 3.18 electrons, and dxy + dx²−y² − (dxz + dyz)/2 − dz² is +0.56, with z along the axis of Vzz. These counts move charge from anions to cations, so they compare only between sites with like neighbours, and to about 0.03 electron. A positive imbalance makes Vzz more positive, but uneven p orbitals, which aren't counted, often outweigh it.", "Where the asymmetry is near 1, Vzz's sign and axis say little.", "The remaining notes are on the crystal's structure and ground state.", "The crystal's relaxation began in space group P2_12_12_1 with 56 atoms in the primitive cell, and didn't keep that symmetry.", "The electrons with a U may settle in several states, and this is the lowest that a search found in this cell."]}, "run_times": {"this_property": ["r²SCAN+U single point with electric field gradients (56 atoms, 64 k-points, spin-polarised): 4.0 min on 16 vCPUs (AMD EPYC).", "r²SCAN+U single point (56 atoms, 64 k-points, spin-polarised): 5.4 min on 16 vCPUs (AMD EPYC).", "Together these used 2.5 vCPU-hours."]}}